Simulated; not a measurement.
{"formula": "C16H13BrO", "space_group": "P-1", "property": "Bader charges", "method": {"name": "r²SCAN+rVV10, with Bader's analysis of the density", "program": "our DFT code", "known_error": "In our tests on over 100 crystals, our DFT code's and VASP's mean charges of an element differed by 0.01 e in the median, and by about 0.3 e at most, in perchlorates, where our DFT code's match a calculation with all the electrons."}, "notes": ["Sites are numbered by element in the order of the structure's list, and are given only where an element's atoms differ by 0.05 e or more.", "A Bader charge is not an oxidation state: in a salt it's usually smaller, and in an alloy it also counts how the atoms share the space.", "Our own script averages the atoms' charges, and gives any maximum of the density on a bond between two like atoms of a non-metal or metalloid to those atoms.", "The remaining notes are on the crystal's structure and ground state.", "In a crystal of molecules, the gap in r²SCAN+rVV10 was typically 35 to 45% narrower than by G₀W₀ in our tests."], "structure": {"cell": {"a": 5.766, "b": 6.974, "c": 15.461, "alpha": 83.28, "beta": 86.89, "gamma": 88.92}, "sites": [["C", "2i", 0.0299, 0.2966, 0.4352], ["C", "2i", 0.0296, 0.3856, 0.1901], ["C", "2i", 0.0478, 0.6382, 0.6536], ["C", "2i", 0.1012, 0.3359, 0.2741], ["C", "2i", 0.0978, 0.7904, 0.4123], ["C", "2i", 0.1528, 0.7535, 0.4959], ["C", "2i", 0.1777, 0.8464, 0.2543], ["C", "2i", 0.1903, 0.5323, 0.8242], ["C", "2i", 0.255, 0.8532, 0.3384], ["C", "2i", 0.2722, 0.4798, 0.9143], ["C", "2i", 0.2674, 0.555, 0.6675], ["C", "2i", 0.3171, 0.9171, 0.1826], ["C", "2i", 0.3346, 0.5003, 0.7516], ["C", "2i", 0.3894, 0.0011, 0.7258], ["C", "2i", 0.4749, 0.9291, 0.3473], ["C", "2i", 0.4665, 0.0054, 0.8095], ["H", "2i", 0.0094, 0.7864, 0.2462], ["H", "2i", 0.0825, 0.2279, 0.602], ["H", "2i", 0.1439, 0.358, 0.1346], ["H", "2i", 0.1799, 0.5626, 0.9614], ["H", "2i", 0.2709, 0.2717, 0.2852], ["H", "2i", 0.2447, 0.3263, 0.9361], ["H", "2i", 0.2224, 0.9381, 0.7186], ["H", "2i", 0.331, 0.7605, 0.5144], ["H", "2i", 0.3876, 0.5329, 0.6131], ["H", "2i", 0.361, 0.9485, 0.8665], ["H", "2i", 0.4581, 0.5048, 0.9162], ["H", "2i", 0.4639, 0.0619, 0.5882], ["H", "2i", 0.5048, 0.4355, 0.7614], ["O", "2i", 0.2379, 0.2798, 0.4492], ["Br", "2i", 0.2016, 0.9134, 0.0698]], "relaxed_in": "r²SCAN+rVV10", "starting_structure": "a measured one from the Crystallography Open Database"}, "values": {"mean_charges_e": {"C": 0.03, "H": 0.06, "O": -1.19, "Br": -0.11}, "charges_of_unlike_sites_e": {"C1": 1.0, "C2": -0.05, "C3": -0.05, "C4": -0.05, "C5": -0.04, "C6": -0.04, "C7": 0.0, "C8": -0.02, "C9": 0.01, "C10": -0.02, "C11": -0.05, "C12": -0.13, "C13": -0.04, "C14": -0.03, "C15": -0.02, "C16": 0.0, "H1": 0.09, "H2": 0.08, "H3": 0.04, "H4": 0.02, "H5": 0.09, "H6": 0.04, "H7": 0.08, "H8": 0.08, "H9": 0.09, "H10": 0.07, "H11": 0.02, "H12": 0.08, "H13": 0.06}, "mean_basin_volumes_Å3": {"C": 10.4, "H": 6.5, "O": 18.7, "Br": 37.3}}, "ground_state": {"method": "r²SCAN+rVV10", "program": "our DFT code", "energy_above_hull_meV_per_atom": 188, "magnetic_order": "none"}, "notes_on_the_results": {"notes": ["The remaining notes are on the crystal's structure and ground state.", "Its volume ends 7% smaller than in the measured structure from which it began. The calculation leaves out thermal and zero-point expansion."]}, "run_times": {"this_property": ["Our DFT code, r²SCAN+rVV10 single point with Bader charges (62 atoms, 72 k-points): 49 s on 16 vCPUs (Intel Xeon)."]}}